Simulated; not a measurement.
{"formula": "CdZn3Se4", "space_group": "Amm2", "property": "point defect", "of": {"defect": "Se on Cd's site"}, "method": {"name": "DD-RSH-CAM supercell at one k-point, with the atoms held where r²SCAN+rVV10 left them after a search in PBEsol, and corrected for its size", "program": "VASP 6.6.1, with our DFT code for the band gap and the permittivities, and pydefect 0.10.1 for the correction"}, "notes": ["Charges from +4 to −2 were calculated, in a supercell of 48 atoms whose images lie 10.8 Å apart. There, at one mean-value k-point, away from Γ, VASP relaxed 29 defect structures with PBEsol, and then, with r²SCAN+rVV10, the best at each charge that the defect held. A relaxation stops, often at its first step in the second functional, once it is predicted to gain under 4 meV more in the first or 8 meV in the second, and that gain is counted. One that runs out of steps may have up to 50 meV left. The size correction (after Kumagai and Oba) uses a static permittivity of 9.6 to 9.7 by axis.", "Only the nearest neighbours are listed, so longer bonds may be left out.", "The remaining notes are on the crystal's structure and ground state.", "The gap in r²SCAN+rVV10 is typically 20 to 30% too narrow, by our tests."], "caution": "The crystal's structure or ground state is in some doubt; see the notes after the results.", "values": {"host_band_gap_eV": 2.61, "stable_charges": [2, 1, 0, -2], "further_charges_may_be_stable": true, "transition_levels": [{"charges": "+2/+1", "above_valence_band_eV": 0.42, "below_conduction_band_eV": 2.19}, {"charges": "+1/0", "above_valence_band_eV": 0.74, "below_conduction_band_eV": 1.87}, {"charges": "0/-2", "above_valence_band_eV": 2.12, "below_conduction_band_eV": 0.49}]}, "structure": {"cell": {"a": 4.057, "b": 8.147, "c": 11.548}, "sites": [["Cd", "2a", 0, 0, 0], ["Zn", "2a", 0, 0, 0.4969], ["Zn", "4e", 0.5, 0.2486, 0.2477], ["Se", "2b", 0.5, 0, 0.3722], ["Se", "2b", 0.5, 0, 0.8606], ["Se", "4d", 0, 0.2381, 0.6284]], "relaxed_in": "r²SCAN+rVV10", "starting_structure": "a calculated one from the Materials Project"}, "ground_state": {"method": "r²SCAN+rVV10", "program": "our DFT code", "energy_above_hull_meV_per_atom": 19, "magnetic_order": "none"}, "notes_on_the_results": {"notes": ["VASP then ran DD-RSH-CAM on five of the defect's structures and on the perfect cell, with the atoms held. Those are the states that were stable in r²SCAN or might become so, and the hybrid hasn't tested any other charge. The valence-band top is the perfect cell's highest level, moved by r²SCAN's step from its k-point to the true top, and the gap of 2.6 eV is DD-RSH-CAM's by our DFT code. DD-RSH-CAM's share of exact exchange falls from 100% at short range to 16% at long range, which is the inverse of the crystal's electronic permittivity, and is half way between at 0.4 Å.", "As the Fermi level rises through the gap, the defect's charge goes from +2 to +1, then 0, then −2. (+2/+1) lies 0.42 eV above the valence-band top and 2.19 eV below the conduction-band bottom. (+1/0) lies 0.74 eV above the valence-band top and 1.87 eV below the conduction-band bottom. (0/−2) lies 2.12 eV above the valence-band top and 0.49 eV below the conduction-band bottom. It takes more than one electron at once, but there the charge −1 lies 0.04 eV higher, so near that a negative U isn't shown.", "Counting from the valence-band top, the study from r²SCAN+rVV10's energies, in HSE06's gap of 2.0 eV, has (+2/+1) at 0.22 eV; (+1/0) at 0.52 eV; (0/−2) at 1.71 eV. That puts (+2/+1) 1.81 eV, (+1/0) 1.51 eV and (0/−2) 0.32 eV below HSE06's conduction-band bottom.", "At a charge of +2, it has 4 Se at 2.51 to 2.68 Å, where Cd had 4 Se at 2.59 Å. At a charge of +1, with one unpaired electron and 82% of the atoms' spin on two Se, it has 4 Se at 2.49 to 3.03 Å, where Cd had 4 Se at 2.59 Å, and lies 0.5 Å off the site. At a charge of 0, it has 3 Se at 2.49 to 2.66 Å, where Cd had 4 Se at 2.59 Å (of which 1 Se is now 3.32 Å away), and lies 0.9 Å off the site. At a charge of −2, it has 1 Se at 2.41 Å and 2 Zn at 2.48 to 2.51 Å, where Cd had 4 Se at 2.59 Å (of which 3 Se are now 3.01 to 3.59 Å away), and lies 1.8 Å off the site, and one Se atom has moved 1.2 Å away from the defect's site.", "The remaining notes are on the crystal's structure and ground state.", "Another structure of this formula, one from the Materials Project in space group P-43m, lies 6 meV per atom below the crystal."], "on_the_method": {"known_error": "This sort of defect wasn't checked systematically, but donors' levels deeper than 0.1 eV were 0.4 eV from measured ones on average, and anion vacancies' 0.2 eV."}}, "run_times": {"this_property": ["Our DFT code, r²SCAN DFPT permittivity and Born charges with their ground state (8 atoms, 120 k-points, 528-point k-mesh for the density and further k-points of its own for the field's response): 59 s on 16 vCPUs (AMD EPYC).", "Our DFT code, RPA@r²SCAN dielectric matrix at one q-point with its ground state (8 atoms, 2 k-points, 796 empty bands, 150 eV screening cutoff): 19 s on 16 vCPUs (Intel Xeon).", "Our DFT code, DD-RSH-CAM single point (8 atoms, 105 k-points): 2.0 min on 16 vCPUs (Intel Xeon).", "Our DFT code, DD-RSH-CAM's screened stand-in single point with band energies (8 atoms, 105 k-points, bands at 1 k-point): 2.7 min on 16 vCPUs (Intel Xeon).", "Our DFT code, r²SCAN single point, 2 runs (8 atoms): 9 s (54 k-points) and 20 s (224 k-points) on 4 vCPUs (AMD EPYC).", "Our DFT code, r²SCAN single point with band energies, 2 runs (8 atoms, 54 k-points): 8 s (bands at 4 k-points) and 14 s (bands at 76 k-points) on 4 vCPUs (AMD EPYC).", "Our DFT code, HSE06 single point (8 atoms, 54 k-points): 24 s on 16 vCPUs (AMD EPYC).", "Our DFT code, r²SCAN single point with band energies (8 atoms, 96 k-points, bands at 4 k-points): 11 s on 4 vCPUs (Intel Xeon).", "Our DFT code, r²SCAN DFPT Γ-point phonons, permittivity and Born charges with their ground state (8 atoms, 80 k-points, 539-point k-mesh for the density and further k-points of its own for the field's response): 2.6 min on 16 vCPUs (Intel Xeon).", "pydefect, finite-size charge corrections, 31 runs: 2 to 3 s each on 4 vCPUs (Intel Xeon), summing to 65 s.", "Its runs, timed or not, include those on the perfect crystal, and the semilocal search for the defect's structures."]}}